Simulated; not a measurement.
{"formula": "Bi7Sb5", "space_group": "Cm", "property": "band gap", "method": {"name": "HSE06, without phonons or spin–orbit coupling, but for the values that name the coupling", "program": "dft", "known_error": "In our tests HSE06 closed several narrow gaps, of up to 0.3 eV, and an optical one of 0.75 eV. A zero can also be false where the real crystal has a lower symmetry."}, "caution": "The crystal's structure or ground state is in some doubt; see the notes after the results.", "values": {"band_gap_eV": 0.0, "band_gap_with_spin_orbit_eV": 0.0}, "structure": {"cell": {"a": 7.696, "b": 13.342, "c": 8.261, "beta": 108.13}, "sites": [["Bi", "2a", 0, 0, 0], ["Bi", "2a", 0.2364, 0, 0.7014], ["Bi", "2a", 0.5069, 0, 0.4967], ["Bi", "4b", 0.0039, 0.3323, 0.001], ["Bi", "4b", 0.4983, 0.3305, 0.4959], ["Sb", "2a", 0.7348, 0, 0.1992], ["Sb", "4b", 0.2354, 0.3332, 0.6967], ["Sb", "4b", 0.2364, 0.1655, 0.199]], "relaxed_in": "r²SCAN+rVV10", "starting_structure": "a guess, made by putting other elements into another crystal's structure, and relaxing or resizing it with learned potentials"}, "ground_state": {"method": "r²SCAN+rVV10", "program": "dft", "energy_above_hull_meV_per_atom": 7, "band_gap_eV": 0.0, "band_gap_with_spin_orbit_eV": 0.0, "magnetic_order": "none"}, "notes_on_the_results": {"notes": ["The bands touch, cross or nearly do, so any gap is under 0.05 eV.", "The band edges aren't followed once the gap has closed, so how far the bands overlap or have crossed is unknown.", "When HSE06 is made self-consistent with spin–orbit coupling, any gap is still under 0.05 eV.", "The remaining notes are on the crystal's structure and ground state.", "The ground state's bands, in r²SCAN+rVV10, touch or overlap only slightly, and that functional can close a real gap."]}, "run_times": {"this_property": ["HSE06 single point with band energies (12 atoms, 36 k-points, bands at 4 k-points): 75 s on 16 vCPUs (AMD EPYC).", "HSE06+SOC single point with band energies (12 atoms, 36 k-points, bands at 2 k-points): 4.8 min on 32 vCPUs (AMD EPYC).", "Together these used 2.9 vCPU-hours."]}}